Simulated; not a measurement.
{"material": "rutile TiO₂, as a (101) film at +2% biaxial strain", "wanted": "its permittivity, soft modes and gap, as a capacitor's dielectric", "series": ["rutile TiO₂, as a (hkl) film at +2% biaxial strain: the film's plane changes", "rutile TiO₂, as a (101) film under biaxial strain: the strain changes"], "method": "Plane-wave PAW DFT in VASP 6.6.1 (a patched build, r10), at 0 K and without spin, in a neutral periodic cell, Ti₈O₁₆. It has a cutoff of 600 eV, mostly the GW potentials, a correction for Pulay stress, and 16 k-points, moved a quarter of a step off Γ. The learned potential PET-MAD searched for distortions from 33 shaken starts, and PBEsol relaxed its lowest minimum. As that was polar, PBEsol also relaxed three starts with rutile's vibration at (½, ½, ¼) in place of the polar shift, and went on from one that ended lower. Each functional relaxed the atoms and the lattice itself, and went on downhill wherever a vibration at Γ was unstable, alone or with a strain, whose stiffness was taken from the learned potential. So only distortions with this cell's period were tried. The film is a bulk cell with no surfaces, which can stretch and shear out of its plane. Its strain is counted from the stress-free cell's lattice in the same functional, made tetragonal at its own volume, and is positive in tension. Force constants are by central differences: along all 69 directions in PBEsol, and along the soft and polar ones (13 in r²SCAN+rVV10 and 18 in the LDA) in the others, with PBEsol's between the rest. Optical permittivities and Born charges are by perturbation theory, which VASP doesn't have for meta-GGAs. So each permittivity that is labelled r²SCAN+rVV10 has that functional's structure and forces, but PBEsol's optical part and Born charges on that structure. For fields of 1 MV/cm, the atoms are relaxed at fixed strain under the field's forces on their zero-field Born charges, with the symmetry that the field leaves. Gaps are on a finer mesh through Γ. A hybrid's is for the r²SCAN+rVV10 structure, as PBEsol's gap there plus the hybrid's change from it on a coarse mesh. The dielectric-dependent hybrid is PBE0 with its share of exact exchange set to 1 over PBEsol's mean optical permittivity there.", "definitions": "Permittivities are relative and at fixed strain, for one domain with classical ions at 0 K, and have no part from moving walls, hopping defects or carriers. a, b and c are the conventional axes of the ideal rutile structure, as this cell deforms them. Where it shears them, values along a, b and c are along the three perpendicular directions that lie nearest to them. A mean is a third of the trace. A numerical range is for every force constant being 0.1 eV/Å² stiffer or softer, and a permittivity is given as over a value where a direction that carries a dipole is too flat to resolve. The permittivity between two fields is the change in electric displacement over the change in field, each applied to the relaxed cell. An axis's soft mode is the lowest transverse vibration that gives at least a tenth of the ions' permittivity along it, or else the one that gives most. Where several give about a tenth, a slight change in the forces can change which that is. Even with no strain, a film's plane can split equal vibrations, and so their share. A negative frequency is an imaginary one. A polar distortion is one that allows a polarisation which the ions on their ideal sites wouldn't, and may be only a dopant's off-centring. Shifts are from the nearest ideal sites, less the anions' mean shift. Their polarisation has no part from the electrons, and includes that of the atoms that move around a dopant or vacancy, which isn't ferroelectricity. Space groups hold within 0.012 Å, and coordinations are Hoppe's effective ones. A cell's framework is the bonds of the cations on Ti's sites, up to 1.3 times each one's mean length. The cell counts as its phase while it keeps most of the ideal framework's bonds, gains few others, and keeps roughly its shape, so it may be tilted, distorted, or rebuilt around a dopant.", "known_errors": ["Against measurements, where the first method is judged by marks that were set beforehand. In these checks alone, a cell with any polar distortion counts as having a 1/ε of 0, since none of the measured crystals is ferroelectric.", "1/ε of rutile, anatase, SnO₂ and GeO₂ at room temperature, in r²SCAN+rVV10, PBEsol and the LDA: 7 values are off by a mean 27%, 31% and 21%, or with signs −23%, −31% and −19% (mark 20%). That misses.", "1/ε of rutile, titanates and BaZrO₃ under 50 K, in r²SCAN+rVV10, PBEsol and the LDA: 6 values are off by a mean 32%, 49% and 31%, or with signs −27%, −49% and −2.7% (mark 20%). That misses.", "1/ε between undoped oxides or their axes, in r²SCAN+rVV10, PBEsol and the LDA: 20 changes are off by 23%, 24% and 26% of their mean size (mark 50%); the sign is right in 20, 20 and 20 of 20 (mark 80%). That passes. Scored again afterwards, with each polar cell's own permittivity: 20 changes are off by 24%, 26% and 26% of their mean size; the sign is right in 20, 19 and 20 of 20.", "Anatase's soft mode under strain, with no measurement on strained rutile, in r²SCAN+rVV10, PBEsol and the LDA: 3 changes are off by 113%, 121% and 62% of their mean size (mark 50%); the sign is right in 3, 3 and 3 of 3 (mark 100%). That misses.", "SrTiO₃'s permittivity between ±1 MV/cm at room temperature, from a fit that is probably extrapolated, and which of two directions in rutile a field lowers more, in r²SCAN+rVV10, PBEsol and the LDA: 1 value is off by 39%, 54% and 17%, or with signs 39%, 54% and 17% (mark 30%); the sign is right in 1, 1 and 1 of 1 (mark 100%). That misses.", "Undoped oxides' soft modes at room temperature, in r²SCAN+rVV10, PBEsol and the LDA: 11 values are off by a mean 17%, 27% and 15%, or with signs −14%, −27% and −9% (mark 15%). That misses.", "Lattice constants from rutile to RuO₂, IrO₂ and SnO₂, in r²SCAN+rVV10, PBEsol and the LDA: 6 changes are off by 10%, 17% and 16% of their mean size (mark 20%); the sign is right in 6, 6 and 6 of 6 (mark 100%). That passes.", "Undoped oxides' lattice constants at room temperature, in r²SCAN+rVV10, PBEsol and the LDA: 12 values are off by a mean 0.2%, 0.3% and 1.2%, or with signs −0.2%, −0.3% and −1.2% (mark 0.5%). That passes.", "Undoped oxides' optical permittivity, which for the first method is PBEsol's on its structure, in r²SCAN+rVV10, PBEsol and the LDA: 7 values are off by a mean 15%, 16% and 15%, or with signs 15%, 16% and 15% (mark 10%). That misses.", "Undoped oxides' gaps, mostly optical ones, in HSE06, the dielectric-dependent hybrid, r²SCAN+rVV10, PBEsol and the LDA: 18 values are off by a mean 8%, 6%, 29%, 42% and 40%, or with signs −2.6%, 3.0%, −29%, −42% and −40% (mark 10%); 11 changes are off by 38%, 20%, 38%, 48% and 43% of their mean size (mark 50%); the sign is right in 10, 11, 10, 9 and 10 of 11 (mark 80%). That passes.", "Undoped rutile TiO₂ is much too soft here. Its permittivity in r²SCAN+rVV10 is about 270 along a and 440 along c, against a measured 90 and 167 at room temperature, and 115 and 251 at 4 K (Samara and Peercy). So it probably turns polar too readily with strain or dopants. In PBEsol even the stress-free crystal distorts, by its vibration at (½, ½, ¼), which the real one doesn't.", "A ferroelectric cell's permittivity is that of one frozen domain. So a dopant or strain that makes it more polar can lower it here, and yet raise it at room temperature, by bringing the Curie point nearer. No such permittivity has a check against measurements.", "A finer k-mesh moved a soft mode's force constant by up to 0.1 eV/Å² in rutile, anatase and SrTiO₃, which is about 3% of a permittivity of 100, and 30% of one of 1,000. Equivalent axes can differ by as much. Four cases were repeated whole on finer meshes, which moved their gaps by under 1%.", "In the first 63 repeats in Quantum ESPRESSO, with other potentials, PBEsol's 1/ε differed by a median 3%. Soft crystals differed more: KTaO₃'s permittivity was about 330 here and 2,500 there, and BaO's 109 and 75.", "The learned potential slightly favours polar forms. Of the first 135 cells that were searched again from another seed, two ended lower, by 1 and 4 meV per formula unit. "], "doubts": ["Some of these results are doubtful; see the notes after them."], "static_permittivity_normal_to_the_film": {"r²SCAN+rVV10": 246, "PBEsol": 290, "LDA": 386}, "static_permittivity_along_a_b_c": {"r²SCAN+rVV10": [187, 185, 403], "PBEsol": [162, 157, 472], "LDA": [301, 262, 770]}, "mean_static_permittivity": {"r²SCAN+rVV10": 258, "PBEsol": 264, "LDA": 445}, "principal_static_permittivities": {"r²SCAN+rVV10": [146, 185, 445], "PBEsol": [132, 157, 500], "LDA": [176, 262, 900]}, "optical_permittivity_along_a_b_c": {"PBEsol on the r²SCAN+rVV10 structure": [6.94, 7.0, 8.7], "PBEsol": [6.79, 6.84, 8.59], "LDA": [7.13, 7.2, 8.88]}, "normal to the film": {"static_permittivity's_numerical_range": {"r²SCAN+rVV10": [230, 265], "PBEsol": [264, 326], "LDA": [342, 449]}, "permittivity_between_fields_of_±1_MV_per_cm": {"r²SCAN+rVV10": 342, "PBEsol": 425, "LDA": 320}, "polarisation_gained_in_each_field_uC_per_cm2": {"r²SCAN+rVV10": [30.05, 30.34], "PBEsol": [37.44, 37.73], "LDA": [28.15, 28.38]}, "energy_stored_in_each_field_J_per_cm3": {"r²SCAN+rVV10": [15.79, 15.82], "PBEsol": [14.67, 14.53], "LDA": [10.07, 10.12]}}, "soft_mode_along_a_b_c_per_cm": {"r²SCAN+rVV10": [91, 81, 91], "PBEsol": [86, 81, 86], "LDA": [67, 78, 67]}, "its_share_of_the_ions'_permittivity": {"r²SCAN+rVV10": [0.44, 0.16, 0.5], "PBEsol": [0.45, 0.11, 0.77], "LDA": [0.14, 0.33, 0.19]}, "the_cell's_lowest_and_highest_optical_vibration_per_cm": {"PBEsol": [20, 774]}, "gap_eV": {"r²SCAN+rVV10": 2.27, "PBEsol": 1.95, "LDA": 1.87, "HSE06": 3.45, "dielectric-dependent hybrid": 3.1}, "dielectric-dependent_hybrid's_share_of_exact_exchange": 0.132, "space_group": {"r²SCAN+rVV10": "P1, barely polar", "PBEsol": "P1, barely polar", "LDA": "P1, barely polar"}, "a_b_c_A": {"r²SCAN+rVV10": [4.638, 4.676, 2.94], "PBEsol": [4.649, 4.685, 2.928], "LDA": [4.6, 4.643, 2.907]}, "angles_deg": {"r²SCAN+rVV10": [90.0, 91.6, 90.0], "PBEsol": [90.0, 91.6, 90.0], "LDA": [90.0, 91.7, 90.0]}, "volume_per_formula_unit_A3": {"r²SCAN+rVV10": 31.86, "PBEsol": 31.88, "LDA": 31.02}, "mean_polar_shift_of_Ti_along_a_b_c_A": {"r²SCAN+rVV10": [0.001, 0.0, 0.0], "PBEsol": [0.001, -0.001, 0.0], "LDA": [0.0, 0.0, 0.0]}, "polarisation_of_the_ions'_shifts_by_formal_charges_uC_per_cm2": {"r²SCAN+rVV10": 0.2, "PBEsol": 0.3, "LDA": 0.1}, "as_a_film": {"normal_along_a_b_c": [0.54, 0.0, 0.84], "mean_stress_in_the_plane_GPa": {"r²SCAN+rVV10": 6.6, "PBEsol": 5.9, "LDA": 7.1}, "energy_over_the_stress-free_cell_meV_per_formula_unit": {"r²SCAN+rVV10": 28.1, "PBEsol": 24.5, "LDA": 28.9}}, "what_explains_them_in_r²SCAN+rVV10": {"by_element": {"Ti": {"mean_bond_A": 1.959, "shortest_bond_A": 1.885, "coordination": 5.8, "largest_shift_A": 0.11, "mean_PBEsol_born_charge_along_a_b_c_e": [5.84, 5.91, 7.57]}, "O": {"largest_shift_A": 0.02, "mean_PBEsol_born_charge_along_a_b_c_e": [-2.92, -2.96, -3.79]}}, "framework's_bonds": {"ideal": 48, "lost": 0, "new": 0}, "valence_edge": {"over_the_mean_potential_at_the_oxygen_cores_eV": 122.72, "elements'_shares": {"O": 0.95, "Ti": 0.05}}, "conduction_edge": {"over_the_mean_potential_at_the_oxygen_cores_eV": 124.98, "elements'_shares": {"Ti": 0.96}}}, "changes": {"from": "rutile TiO₂, as a (101) film at 0% biaxial strain", "1000 over the static permittivity normal to the film": {"r²SCAN+rVV10": 1.5, "PBEsol": 2.1, "LDA": -0.8, "methods_agree_on_the_sign": "no"}, "1000 over the mean static permittivity": {"r²SCAN+rVV10": 0.8, "PBEsol": 1.7, "LDA": -1.9, "methods_agree_on_the_sign": "no"}, "the permittivity between fields of ±1 MV/cm normal to the film": {"r²SCAN+rVV10": 69.0, "PBEsol": 59.0, "LDA": 82.0, "methods_agree_on_the_sign": "yes"}, "the gap, in eV": {"r²SCAN+rVV10": 0.06, "PBEsol": 0.08, "LDA": 0.03, "HSE06": 0.05, "dielectric-dependent hybrid": 0.1, "methods_agree_on_the_sign": "yes"}}, "r²SCAN+rVV10_structure": {"cell_A": [[4.637, 4.676, -0.07], [4.637, -4.676, -0.07], [-4.561, 0.0, -5.809]], "fractional_positions": {"Ti": "0.3695 0.8902 0.7494; 0.1391 0.6331 0.2506; 0.8803 0.3597 0.7500; 0.2430 0.2639 0.5001; 0.6114 0.1173 0.2501; 0.9845 0.9956 0.0004; 0.7569 0.7357 0.4993; 0.5158 0.5051 0.0002", "O": "0.3746 0.1815 0.7520; 0.3754 0.5682 0.7479; 0.0565 0.7497 0.5021; 0.4436 0.7509 0.4982; 0.1251 0.3184 0.2474; 0.1240 0.9309 0.2515; 0.1930 0.5000 0.9973; 0.8764 0.0686 0.7485; 0.8740 0.6821 0.7527; 0.5566 0.2488 0.5024; 0.9439 0.2510 0.4983; 0.6247 0.4314 0.2520; 0.3069 0.9992 0.0022; 0.6931 0.0009 0.9980; 0.6257 0.8183 0.2480; 0.8061 0.4993 0.0014"}}, "notes_on_the_results": {"doubts": ["In PBEsol a field of 1 MV/cm seems to switch the cell to another polarisation or form, which may even lie slightly lower, so the permittivity between the fields includes that jump, and may not be reversible.", "In r²SCAN+rVV10 and the LDA a vibration is so flat that the space group, and the directions of any tilts or polarisation, aren't settled."]}, "run_times": ["a search with the learned potential PET-MAD, 2 runs (24 atoms): 63 to 90 s each on 16 vCPUs (AMD EPYC).", "PBEsol relaxation in VASP, 12 runs (24 atoms): 160 to 1,264 s each on 16 vCPUs (AMD EPYC, Intel Xeon).", "PBEsol forces on displaced atoms in VASP, 22 runs (24 atoms): 512 to 1,356 s each on 16 vCPUs (AMD EPYC, Intel Xeon).", "r²SCAN+rVV10 relaxation in VASP, 2 runs (24 atoms): 1,368 to 1,492 s each on 16 vCPUs (AMD EPYC).", "PBEsol permittivity and Born charges by perturbation theory in VASP, 3 runs (24 atoms): 945 to 1,389 s each on 16 vCPUs (AMD EPYC, Intel Xeon).", "r²SCAN+rVV10 forces on displaced atoms in VASP, 9 runs (24 atoms): 697 to 1,097 s each on 16 vCPUs (AMD EPYC, Intel Xeon).", "r²SCAN+rVV10 relaxation under constant forces in VASP, 9 runs (24 atoms): 620 to 2,048 s each on 16 vCPUs (AMD EPYC, Intel Xeon).", "r²SCAN+rVV10 levels on a fine mesh in VASP (24 atoms): 587 s on 16 vCPUs (AMD EPYC).", "PBEsol relaxation under constant forces in VASP, 4 runs (24 atoms): 180 to 1,262 s each on 16 vCPUs (AMD EPYC, Intel Xeon).", "PBEsol levels on a fine mesh in VASP, 3 runs (24 atoms): 200 to 295 s each on 16 vCPUs (AMD EPYC, Intel Xeon).", "LDA relaxation in VASP, 2 runs (24 atoms): 351 to 877 s each on 16 vCPUs (AMD EPYC, Intel Xeon).", "LDA forces on displaced atoms in VASP, 5 runs (24 atoms): 286 to 621 s each on 16 vCPUs (AMD EPYC, Intel Xeon).", "LDA permittivity and Born charges by perturbation theory in VASP (24 atoms): 997 s on 16 vCPUs (Intel Xeon).", "LDA relaxation under constant forces in VASP, 2 runs (24 atoms): 521 to 1,153 s each on 16 vCPUs (AMD EPYC, Intel Xeon).", "LDA levels on a fine mesh in VASP (24 atoms): 306 s on 16 vCPUs (AMD EPYC).", "HSE06 single point in VASP, 2 runs (24 atoms): 667 to 745 s each on 32 vCPUs (AMD EPYC).", "dielectric-dependent hybrid single point in VASP (24 atoms): 619 s on 32 vCPUs (AMD EPYC)."]}